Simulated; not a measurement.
{"formula": "K2Mg3GeAs4", "space_group": "C222", "property": "band gap", "method": {"name": "HSE06, without phonons or spin–orbit coupling, but for the values that name the coupling", "program": "dft", "known_error": "In our tests on 150 semiconductors to which it gave 1 to 4 eV, HSE06 missed the measured gap by 0.3 eV on average, and was up to about 1 eV too narrow in ionic ones."}, "notes": ["HSE06's band edges were sought on its k-mesh, at points where the ground state's bands lie at or near their edges, and where its own levels pointed to a narrower gap. So a place that symmetry doesn't fix is usually taken from those bands, and is only rough.", "Coordinates of k are in the reciprocal axes of the conventional cell."], "caution": "The crystal's structure or ground state is in some doubt; see the notes after the results.", "values": {"band_gap_eV": 1.11, "gap_type": "indirect", "valence_top_at": "near k = (0, 0, 0.33)", "conduction_bottom_at": "near k = (0.52, 0.01, 0.5)", "least_direct_gap_eV": 1.48, "least_direct_gap_at": "Γ", "band_gap_with_spin_orbit_eV": 1.09}, "structure": {"cell": {"a": 6.053, "b": 14.093, "c": 6.058}, "sites": [["K", "4k", 0.25, 0.25, 0.2609], ["Mg", "2a", 0, 0, 0], ["Mg", "2b", 0, 0.5, 0], ["Mg", "2c", 0.5, 0, 0.5], ["Ge", "2d", 0, 0, 0.5], ["As", "8l", 0.2332, 0.1077, 0.7337]], "relaxed_in": "r²SCAN+rVV10", "starting_structure": "a calculated one, made by putting other elements into a structure from the Materials Project or the Crystallography Open Database and relaxing it with the learned potential PET-OMat"}, "ground_state": {"method": "r²SCAN+rVV10", "program": "dft", "energy_above_hull_meV_per_atom": 37, "band_gap_eV": 0.76, "magnetic_order": "none"}, "notes_on_the_results": {"notes": ["The gap with spin–orbit coupling is HSE06's, less the 0.02 eV that the coupling takes from the gap in r²SCAN on this structure.", "The remaining notes are on the crystal's structure and ground state.", "The crystal lies 37 meV per atom above another structure of this formula, one from our own calculations in space group P-1."]}, "run_times": {"this_property": ["HSE06 single point with band energies (10 atoms, 72 k-points, bands at 5 k-points): 63 s on 16 vCPUs (Intel Xeon).", "r²SCAN single point, 2 runs (10 atoms): 9 s (36 k-points) and 41 s (144 k-points) on 4 vCPUs (Intel Xeon).", "r²SCAN single point with band energies (10 atoms, 96 k-points, bands at 117 k-points): 13 s on 16 vCPUs (Intel Xeon).", "r²SCAN single point with band energies, 2 runs (10 atoms, 96 k-points): 18 s (bands at 11 k-points) and 40 s (bands at 35 k-points) on 4 vCPUs (Intel Xeon).", "r²SCAN+SOC single point with band energies (10 atoms, 72 k-points, with a search for the band edges over many further k-points): 67 s on 16 vCPUs (Intel Xeon).", "Together these used 45 vCPU-minutes.", "Of these, the runs added for a study of the band edges with spin–orbit coupling (methods run: r²SCAN, r²SCAN+SOC) used 29 vCPU-minutes.", "A calculation may also rest on runs that weren't added for it."]}}